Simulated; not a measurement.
{"material": "amorphous SiO₂/largely crystalline HfO₂ with an oxide layer of 75% Mo and 25% La", "family": "dipole layers between amorphous silica and largely crystalline hafnia", "design": {"dopant": "Mo", "codopant": "La", "share": 25}, "added_cations_1e14_per_cm2": {"La": 1.81, "Mo": 5.44}, "method": "Learned potentials made this structure. NEP89 quenched the two films, and PET-MAD relaxed them, and then, with every mass set to 25 u, melted the middle of the stack at 5000 K, held it at 3200 K for 4.5 ps, cooled it to 1400 K in 9 ps and then to 100 K, and relaxed it. r²SCAN at 500 eV (PAW, Γ point, dipole correction) then relaxed it for up to 12 steps, towards 0.12 eV/Å. Atoms tagged 0 stayed where the potentials put them, and those tagged 2 moved as one body. The undoped stacks' and crystalline oxides' values were calculated beforehand in the DFT code, with the same PAW files. A threshold shift is the vacuum step of a blank, which is the same stack with a layer of HfO₂, less this stack's.", "check_against_measurements": "This method missed its check: for six elements, differences between mean shifts were 0.32 V off, where 0.25 was allowed and predicting no change gives 0.44. That supports a large change's direction, and not its size. The other quantities are unchecked. No measured shift was compared for Mo.", "limits": "There is no silicon channel, gate metal or fixed charge, and the layer was put at the interface by hand. The potentials have no explicit long-range electrostatics. PET-MAD's energies favour large dipoles more than r²SCAN's do, so it probably exaggerates differences between layers. The slab's free faces can set its gap. The melt's height is fixed by an assumed volume for each oxide, which the added thickness mostly repeats.", "note": "This is one small glass. Its step scatters from glass to glass by 0.6 to 1.2 V, depending on the layer, so only the mean of many is a prediction. A state's shares are as the DFT code divides it among the atoms, and another division would give other shares.", "zero_of_the_shifts": "The blank only adds HfO₂ to HfO₂, which should shift nothing, yet its vacuum step lies 0.26 ± 0.05 V from that of the stack with no layer, for an unknown cause. So the zero of these shifts is unsure by about that much, and those from the blank were mostly more negative than the measured ones.", "threshold_shift_of_all_cells_V": {"mean": -0.326, "standard_error": 0.084, "cells": 125, "mean_from_the_stack_with_no_layer": -0.053}, "r2SCAN": {"vacuum_step_hafnia_less_silica_eV": -0.66, "slab_gap_eV": 2.357, "highest_filled_state_shares": {"Si": 0.0, "O": 0.95, "Hf": 0.05, "Mo": 0.0, "La": 0.0}, "lowest_empty_state_shares": {"Si": 0.01, "O": 0.38, "Hf": 0.0, "Mo": 0.58, "La": 0.02}, "threshold_shift_V": -0.758, "largest_force_left_eV_per_angstrom": 0.084, "dopants": {"La": {"effective_coordination_number": 5.62, "oxygen_bond_angstrom": 2.433, "share_of_its_oxygens_on_Si": 0.08, "share_of_its_oxygens_on_Hf": 0.42}, "Mo": {"effective_coordination_number": 4.03, "oxygen_bond_angstrom": 1.796, "share_of_its_oxygens_on_Si": 0.19, "share_of_its_oxygens_on_Hf": 0.42}}, "Si_O_Si_bridges": 44, "oxygens_on_one_Si": 8, "O_O_bonds": 0}, "structure_from_the_learned_potentials": {"cell_angstrom": [10.5, 10.5, 31.0], "elements": "Si O O Si Si Si Si O O Si Si O Si O O O O O O Si O O Si O O O O Si O Si O Si O O O O O O Si O O O Si O Si O Si Si O Si O Si Si O O Si O O O O O O O Si O Si O O O O O O O O O Hf Hf Hf O O O Hf O Hf O Hf O Hf Hf Hf O O O Hf O O Hf Hf O O Hf Hf O O O Hf O O Hf O O Hf O O O O O Hf Hf O O Hf O O Hf O O Hf Hf O O O O O O O O O O O Hf O O O O Mo O Mo O O O Mo O O O Mo O La O O O Mo O O O O La Mo O O O O O", "tags": "00011000001101010111011001100101111101110100111110001101111001001010101012121222221222212211211211212121112211121121212211221222211121121121112211111111111111111111111111111", "positions_angstrom": [[0.76, 0.581, 6.154], [4.452, 4.374, 8.32], [8.65, 3.185, 7.043], [6.336, 4.721, 13.703], [8.45, 5.15, 10.184], [4.683, 7.5, 6.853], [5.706, 1.906, 6.246], [0.191, 9.733, 6.86], [2.17, 0.05, 5.501], [8.631, 1.666, 6.454], [5.478, 6.986, 11.996], [4.37, 7.363, 10.858], [9.533, 9.768, 8.003], [10.175, 5.123, 14.144], [4.379, 6.017, 6.24], [7.474, 3.935, 10.62], [1.183, 1.844, 7.079], [1.31, 2.079, 10.993], [9.131, 5.613, 11.603], [7.73, 2.79, 11.73], [5.341, 3.475, 5.982], [5.799, 10.312, 9.703], [5.971, 7.301, 14.766], [3.704, 10.429, 7.756], [3.813, 7.754, 8.209], [2.375, 3.04, 18.876], [9.695, 8.138, 10.895], [9.352, 4.511, 7.647], [2.787, 3.875, 6.343], [8.318, 8.376, 11.818], [4.206, 8.718, 5.863], [4.168, 0.496, 13.277], [10.396, 9.995, 9.328], [5.424, 4.065, 14.904], [6.592, 1.688, 11.463], [5.156, 10.19, 12.261], [7.197, 1.58, 5.703], [8.411, 9.303, 17.612], [3.204, 4.391, 9.409], [5.182, 7.735, 13.417], [8.646, 0.603, 7.696], [3.495, 3.7, 10.841], [1.56, 3.396, 7.29], [2.054, 3.38, 8.836], [3.175, 7.416, 9.712], [4.286, 3.29, 16.896], [0.464, 9.154, 10.571], [2.936, 2.169, 11.01], [1.905, 8.407, 10.181], [7.62, 7.162, 8.002], [9.89, 1.242, 5.46], [4.726, 0.668, 8.786], [6.328, 0.108, 11.23], [4.98, 1.261, 14.418], [8.622, 8.436, 7.999], [0.209, 1.407, 11.982], [7.572, 6.391, 9.496], [3.708, 1.315, 9.867], [5.568, 5.378, 12.394], [9.582, 4.357, 9.243], [0.354, 4.46, 7.011], [0.422, 1.776, 13.518], [4.675, 0.869, 5.526], [4.265, 4.461, 6.695], [9.193, 2.069, 11.679], [3.661, 10.243, 6.131], [2.63, 5.894, 9.575], [8.454, 5.859, 7.418], [1.191, 6.362, 12.152], [5.608, 1.663, 7.863], [7.434, 3.556, 13.207], [6.298, 7.531, 7.115], [6.997, 6.059, 14.417], [6.535, 1.54, 25.537], [7.156, 9.937, 20.496], [5.097, 1.539, 24.011], [0.756, 8.526, 20.31], [10.352, 5.034, 24.007], [6.209, 10.288, 23.724], [8.98, 5.033, 25.475], [3.683, 6.794, 23.532], [10.347, 1.538, 24.008], [5.792, 5.365, 17.95], [5.095, 8.54, 24.017], [3.681, 10.292, 23.529], [7.682, 10.287, 25.109], [8.942, 3.279, 23.524], [5.858, 8.502, 20.045], [7.685, 6.787, 25.11], [7.686, 3.284, 25.107], [10.118, 10.106, 19.887], [2.674, 8.707, 16.516], [3.724, 8.544, 25.489], [3.309, 6.74, 21.358], [7.639, 4.815, 21.371], [8.935, 6.789, 23.525], [6.092, 1.51, 20.042], [8.936, 10.486, 21.346], [1.283, 8.539, 25.536], [10.143, 5.038, 21.87], [2.432, 6.789, 25.114], [9.05, 3.274, 21.424], [6.218, 3.287, 23.716], [9.791, 3.441, 19.572], [7.236, 0.541, 15.66], [3.476, 3.174, 21.432], [0.969, 3.286, 23.716], [6.541, 5.035, 25.537], [3.317, 10.321, 21.412], [6.52, 0.928, 18.007], [4.918, 3.253, 19.986], [2.434, 3.286, 25.11], [4.643, 10.47, 19.778], [2.14, 8.559, 21.837], [0.962, 6.788, 23.723], [4.79, 8.567, 21.772], [0.96, 10.29, 23.723], [8.851, 6.588, 21.396], [2.43, 10.29, 25.113], [8.976, 8.539, 25.48], [2.082, 7.039, 19.75], [5.786, 2.083, 16.01], [3.725, 1.539, 25.486], [3.69, 3.285, 23.528], [6.02, 5.085, 20.19], [6.21, 6.79, 23.726], [1.289, 5.036, 25.536], [10.346, 8.539, 24.009], [5.101, 5.036, 24.013], [2.411, 4.863, 21.151], [4.707, 6.715, 19.901], [9.783, 8.502, 21.885], [8.932, 10.289, 23.522], [4.884, 5.076, 21.885], [4.94, 1.457, 21.861], [6.536, 8.538, 25.54], [10.103, 1.585, 21.941], [2.35, 9.673, 19.598], [1.283, 1.542, 25.538], [5.47, 8.929, 17.967], [3.505, 9.838, 18.019], [2.384, 1.551, 21.373], [3.729, 5.038, 25.482], [8.975, 1.534, 25.482], [0.456, 10.267, 11.776], [2.567, 2.236, 17.335], [4.757, 6.633, 15.657], [6.965, 9.834, 16.969], [9.57, 4.634, 17.266], [3.052, 5.525, 17.42], [6.958, 7.519, 11.595], [8.662, 3.286, 17.951], [7.758, 9.883, 11.565], [0.564, 10.186, 15.318], [7.202, 3.387, 19.128], [1.793, 9.094, 14.969], [7.708, 1.763, 21.166], [9.838, 2.85, 15.048], [1.825, 0.671, 17.589], [8.981, 7.884, 13.234], [4.147, 0.978, 17.004], [4.573, 5.16, 16.74], [1.01, 7.669, 14.327], [9.506, 1.879, 17.364], [7.19, 7.025, 20.292], [3.36, 1.609, 12.452], [0.982, 5.141, 19.208], [10.208, 6.39, 12.943], [10.005, 6.909, 19.824], [7.484, 3.176, 16.404], [1.544, 3.043, 16.167], [6.613, 8.488, 15.603], [3.079, 9.908, 13.884]]}, "structure_after_r2SCAN": {"cell_angstrom": [10.5, 10.5, 31.0], "elements": "Si O O Si Si Si Si O O Si Si O Si O O O O O O Si O O Si O O O O Si O Si O Si O O O O O O Si O O O Si O Si O Si Si O Si O Si Si O O Si O O O O O O O Si O Si O O O O O O O O O Hf Hf Hf O O O Hf O Hf O Hf O Hf Hf Hf O O O Hf O O Hf Hf O O Hf Hf O O O Hf O O Hf O O Hf O O O O O Hf Hf O O Hf O O Hf O O Hf Hf O O O O O O O O O O O Hf O O O O Mo O Mo O O O Mo O O O Mo O La O O O Mo O O O O La Mo O O O O O", "tags": "00011000001101010111011001100101111101110100111110001101111001001010101012121222221222212211211211212121112211121121212211221222211121121121112211111111111111111111111111111", "positions_angstrom": [[0.76, 0.581, 6.154], [4.452, 4.374, 8.32], [8.65, 3.185, 7.043], [6.332, 4.585, 13.646], [8.439, 5.132, 10.18], [4.683, 7.5, 6.853], [5.706, 1.906, 6.246], [0.191, 9.733, 6.86], [2.17, 0.05, 5.501], [8.631, 1.666, 6.454], [5.49, 6.909, 11.988], [4.379, 7.311, 10.855], [9.533, 9.768, 8.003], [10.219, 5.09, 14.112], [4.379, 6.017, 6.24], [7.471, 3.893, 10.566], [1.183, 1.844, 7.079], [1.365, 2.049, 11.018], [9.093, 5.594, 11.601], [7.752, 2.725, 11.649], [5.341, 3.475, 5.982], [5.804, 10.259, 9.636], [6.012, 7.116, 14.752], [3.704, 10.429, 7.756], [3.813, 7.754, 8.209], [2.458, 2.81, 18.834], [9.73, 8.084, 10.864], [9.352, 4.511, 7.647], [2.787, 3.875, 6.343], [8.336, 8.308, 11.783], [4.206, 8.718, 5.863], [4.253, 0.425, 13.232], [10.394, 9.984, 9.326], [5.425, 3.927, 14.846], [6.621, 1.616, 11.374], [5.189, 10.106, 12.18], [7.197, 1.58, 5.703], [8.429, 9.046, 17.64], [3.206, 4.38, 9.41], [5.212, 7.622, 13.429], [8.646, 0.603, 7.696], [3.51, 3.695, 10.841], [1.56, 3.396, 7.29], [2.054, 3.38, 8.836], [3.186, 7.394, 9.711], [4.364, 3.027, 16.854], [0.476, 9.127, 10.552], [2.985, 2.157, 11.039], [1.922, 8.391, 10.171], [7.62, 7.162, 8.002], [9.89, 1.242, 5.46], [4.726, 0.668, 8.786], [6.36, 0.038, 11.155], [5.122, 1.104, 14.373], [8.622, 8.436, 7.999], [0.218, 1.372, 11.951], [7.568, 6.383, 9.488], [3.738, 1.311, 9.879], [5.574, 5.291, 12.349], [9.582, 4.357, 9.243], [0.354, 4.46, 7.011], [0.376, 1.726, 13.489], [4.675, 0.869, 5.526], [4.265, 4.461, 6.695], [9.222, 2.024, 11.567], [3.661, 10.243, 6.131], [2.629, 5.882, 9.554], [8.454, 5.859, 7.418], [1.186, 6.203, 12.042], [5.608, 1.663, 7.863], [7.445, 3.449, 13.134], [6.298, 7.531, 7.115], [7.038, 5.896, 14.355], [6.486, 1.225, 25.488], [7.126, 9.642, 20.442], [5.048, 1.224, 23.962], [0.732, 8.209, 20.258], [10.304, 4.72, 23.958], [6.16, 9.973, 23.675], [8.931, 4.718, 25.426], [3.634, 6.48, 23.483], [10.298, 1.224, 23.959], [5.788, 5.114, 17.898], [5.046, 8.226, 23.968], [3.632, 9.977, 23.48], [7.634, 9.973, 25.06], [8.893, 2.964, 23.475], [5.833, 8.2, 19.996], [7.636, 6.472, 25.06], [7.637, 2.969, 25.058], [10.104, 9.797, 19.842], [2.664, 8.503, 16.402], [3.675, 8.229, 25.44], [3.285, 6.426, 21.31], [7.629, 4.498, 21.286], [8.886, 6.474, 23.476], [6.068, 1.207, 20.004], [8.913, 10.175, 21.292], [1.234, 8.224, 25.487], [10.115, 4.726, 21.834], [2.384, 6.474, 25.065], [9.054, 2.968, 21.393], [6.169, 2.972, 23.667], [9.808, 3.157, 19.52], [7.296, 0.273, 15.662], [3.454, 2.867, 21.374], [0.92, 2.972, 23.667], [6.492, 4.72, 25.488], [3.288, 10.006, 21.362], [6.501, 0.705, 17.962], [4.931, 2.956, 19.953], [2.385, 2.972, 25.061], [4.613, 10.195, 19.719], [2.101, 8.242, 21.791], [0.913, 6.474, 23.674], [4.761, 8.278, 21.717], [0.911, 9.975, 23.674], [8.837, 6.272, 21.344], [2.381, 9.975, 25.064], [8.927, 8.224, 25.43], [2.076, 6.732, 19.686], [5.892, 1.829, 16.031], [3.676, 1.224, 25.436], [3.642, 2.97, 23.479], [6.003, 4.796, 20.133], [6.161, 6.475, 23.677], [1.24, 4.721, 25.487], [10.298, 8.225, 23.96], [5.052, 4.721, 23.963], [2.39, 4.558, 21.094], [4.684, 6.422, 19.847], [9.756, 8.187, 21.831], [8.883, 9.975, 23.473], [4.857, 4.778, 21.83], [4.914, 1.149, 21.814], [6.487, 8.223, 25.49], [10.076, 1.272, 21.892], [2.353, 9.322, 19.535], [1.234, 1.227, 25.489], [5.484, 8.677, 17.924], [3.505, 9.585, 17.973], [2.37, 1.241, 21.303], [3.68, 4.723, 25.432], [8.926, 1.219, 25.433], [0.478, 10.233, 11.754], [2.644, 1.999, 17.291], [4.811, 6.451, 15.643], [6.997, 9.573, 16.967], [9.634, 4.354, 17.21], [3.051, 5.239, 17.286], [6.961, 7.467, 11.586], [8.706, 3.021, 17.945], [7.789, 9.811, 11.469], [0.672, 10.113, 15.257], [7.199, 3.136, 19.025], [1.858, 8.997, 14.862], [7.713, 1.474, 21.063], [9.856, 2.82, 15.057], [1.878, 0.452, 17.62], [8.998, 7.842, 13.196], [4.157, 0.694, 16.91], [4.604, 4.918, 16.647], [1.022, 7.628, 14.128], [9.486, 1.607, 17.312], [7.165, 6.736, 20.276], [3.458, 1.597, 12.467], [1.018, 4.861, 19.085], [10.251, 6.346, 12.909], [9.992, 6.586, 19.771], [7.552, 2.954, 16.302], [1.596, 2.781, 16.13], [6.716, 8.246, 15.602], [3.14, 9.852, 13.82]]}, "run_times": ["melt and quench of 2 cells with the learned potential PET-MAD, 64 runs (173 atoms): 2,351 to 5,609 s each on 4 vCPUs (AMD EPYC, Intel Xeon).", "r²SCAN relaxation, 127 runs (173 atoms): 161 to 933 s each on 16 vCPUs (AMD EPYC, Intel Xeon).", "HSE06 single point, 4 runs (173 atoms): 524 to 1,061 s each on 16 vCPUs (AMD EPYC, Intel Xeon)."]}